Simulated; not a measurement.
{"formula": "Ga3AlP4", "space_group": "I-42m", "property": "elastic stiffness", "method": {"name": "r²SCAN, from the stresses under strains of about 1% with the atoms relaxed, at 0 K", "program": "dft", "known_error": "In our tests of r²SCAN on semiconductors and insulators without moments, the bulk modulus was typically 6% from the measured one (167 crystals), and the shear modulus 4%, mostly too high (57)."}, "notes": ["The constants are the independent ones, in Voigt's notation, with x along a and y in the plane of a and b.", "The first three moduli are a polycrystal's, as Hill's means of Reuss's and Voigt's bounds, and they give the sound speeds and the Debye temperature. The hydrostatic bulk modulus is a single crystal's, in the limit of zero pressure. The minimum conductivity is Cahill's estimate of what vibrations alone would carry in the same solid fully disordered, at high temperature, and isn't the crystal's.", "An elastically stable crystal can still have unstable vibrations.", "The remaining notes are on the crystal's structure and ground state.", "The gap in r²SCAN is typically 20 to 30% too narrow, by our tests."], "structure": {"cell": {"a": 5.459, "c": 10.918}, "sites": [["Ga", "2a", 0, 0, 0], ["Ga", "4d", 0, 0.5, 0.25], ["Al", "2b", 0, 0, 0.5], ["P", "8i", 0.2502, 0.2502, 0.375]], "relaxed_in": "r²SCAN", "starting_structure": "a calculated one from the Alexandria database"}, "values": {"bulk_modulus_GPa": 88.6, "shear_modulus_GPa": 56.0, "young_modulus_GPa": 139, "poisson_ratio": 0.24, "elastically_stable": true, "elastic_constants_GPa": {"C11": 141, "C12": 62.4, "C13": 62.4, "C33": 141, "C44": 71.2, "C66": 71.2}, "density_g_per_cm3": 3.68, "hydrostatic_bulk_modulus_GPa": 88.6, "bulk_modulus_bounds_GPa": [88.6, 88.6], "shear_modulus_bounds_GPa": [53.7, 58.4], "universal_anisotropy_index": 0.44, "bulk_over_shear_modulus": 1.58, "young_moduli_along_x_y_z_GPa": [102, 102, 103], "linear_compressibilities_along_x_y_z_per_TPa": [3.77, 3.77, 3.76], "longitudinal_sound_speed_km_per_s": 6.66, "transverse_sound_speed_km_per_s": 3.9, "mean_sound_speed_km_per_s": 4.33, "debye_temperature_K": 472, "minimum_lattice_thermal_conductivity_W_per_m_K": 1.1}, "ground_state": {"method": "r²SCAN", "program": "dft", "energy_above_hull_meV_per_atom": 3, "magnetic_order": "none"}, "run_times": {"this_property": ["r²SCAN relaxation in a fixed cell for the elastic constants, 2 runs (8 atoms, 147 k-points): 8 s (4 steps) and 10 s (5 steps) on 16 vCPUs (AMD EPYC).", "r²SCAN relaxation in a fixed cell for the elastic constants, 2 runs (8 atoms, 147 k-points): 18 s (4 steps) and 20 s (5 steps) on 4 vCPUs (AMD EPYC).", "Together these used 7.3 vCPU-minutes."]}}